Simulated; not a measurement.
{"formula": "SrIn2O4", "space_group": "Pnma", "property": "point defect", "of": {"defect": "Mg on In's site", "site": ["In", "4c", 0.0695, 0.25, 0.3887]}, "method": {"name": "r²SCAN supercell at one k-point, searched from several starting structures in PBEsol, relaxed in VASP, given its energies by single points in our DFT code, corrected for its size, and set against HSE06's band edges, with VASP's changes of energy in a larger supercell of 168 atoms", "program": "VASP 6.6.1 for the supercells' structures, with our DFT code for their energies, our DFT code for the band edges and the permittivity, and pydefect 0.10.1 for the correction", "known_error": "Twenty-four acceptors' levels were 0.26 eV from measured ones on average, and mostly too deep, and localised holes were up to 0.8 eV too deep; formation energies were 0.5 eV off for Schottky and Frenkel pairs, nearly all in halides, and a like calculation of neutral oxygen vacancies was 0.8 eV off; those tests had no larger supercell, with which 21 acceptors' error fell from 0.22 to 0.16 eV. All those tests but the oxygen vacancies' had VASP's energies for the supercells, and not our DFT code's. The cells weren't relaxed again in our DFT code, which would usually change the energies only slightly. A capture's relaxation and emission peak are more sensitive to that."}, "notes": ["The remaining notes are on the crystal's structure and ground state.", "The gap in r²SCAN is typically 20 to 30% too narrow, by our tests."], "caution": "Some of these results are doubtful; see the notes after them.", "values": {"host_band_gap_eV": 3.46, "stable_charges": [1, 0, -1], "transition_levels": [{"charges": "+1/0", "above_valence_band_eV": null, "below_conduction_band_eV": null}, {"charges": "0/-1", "above_valence_band_eV": 1.05, "below_conduction_band_eV": 2.42, "kind": "hole localised at the defect"}], "formation_energy_with_fermi_level_at_valence_band_top_eV": {"+2": 1.16, "+1": 1.12, "0": 1.64, "-1": 2.69}, "formation_energy_with_fermi_level_in_mid_gap_eV": 0.96, "growth_for_these_energies": {"favours_the_defect": "most", "chemical_potentials_from_elements_at_0_K_eV": {"Mg": -4.85, "In": -3.22}, "in_equilibrium_with": ["O₂ gas at 1000 K and 1 bar", "solid MgO from the Materials Project", "solid SrO from the Materials Project"]}, "unpaired_electrons": {"+1": 0, "0": 1, "-1": 0}, "capture_of_a_carrier": {"charge_before": 0, "captures": "electron", "zero_phonon_line_eV": 2.41, "relaxation_energy_eV": 1.21, "mean_phonon_energy_meV": 52, "huang_rhys_factor": 23.1, "classical_barrier_to_nonradiative_capture_eV": 0.3, "emission_peak_if_radiative_eV": 1.21, "emission_width_at_300_K_eV": 0.68}}, "structure": {"cell": {"a": 9.85, "b": 3.276, "c": 11.531}, "sites": [["Sr", "4c", 0.2442, 0.25, 0.1526], ["In", "4c", 0.0695, 0.25, 0.3887], ["In", "4c", 0.0812, 0.25, 0.8939], ["O", "4c", 0.0805, 0.25, 0.5745], ["O", "4c", 0.2933, 0.25, 0.8334], ["O", "4c", 0.3792, 0.25, 0.5211], ["O", "4c", 0.4773, 0.25, 0.2828]], "relaxed_in": "r²SCAN", "starting_structure": "a measured one from the Crystallography Open Database"}, "ground_state": {"method": "r²SCAN", "program": "our DFT code", "energy_above_hull_meV_per_atom": 0, "magnetic_order": "none"}, "notes_on_the_results": {"notes": ["Charges from +3 to −1 were calculated, in a supercell of 84 atoms whose images lie 9.8 Å apart. There, at one mean-value k-point, away from Γ, VASP relaxed 85 defect structures with PBEsol, and then, with r²SCAN, the best at each charge that the defect held. A relaxation stops, often at its first step in the second functional, once it is predicted to gain under 4 meV more in the first or 8 meV in the second, and that gain is counted. One that runs out of steps may have up to 50 meV left. The size correction (after Kumagai and Oba) uses a static permittivity of 12.5 to 14.5 by axis. Each of two sites of In had its own search through the charges. The numbers here are for the site In1, on which the defect costs least in r²SCAN, to within 0.05 eV, at a charge of 0.", "Aligned by the mean electrostatic potential, HSE06's valence-band top lies 0.72 eV below r²SCAN's, and its conduction-band bottom 0.15 eV above r²SCAN's, whose gap is 2.60 eV with the supercell's settings. Unless it is said below, a deep level stays put while those edges move, so its depth changes by that edge's shift.", "The formation energies and levels are from single points in our DFT code with r²SCAN, at the same k-point, on the structures that VASP relaxed: the perfect cell's and the defect's at charges of +3, +2, +1, 0 and −1, and also as the trapped hole distorts it. The elements' energies are our DFT code's too, as the chemical potentials are. The structures, the spins, the orbitals that decide which states count, the changes in the larger supercell and the relaxation that follows a capture are VASP's. So are r²SCAN's own gap and band edges above, and the energy by which the perfect crystal traps a carrier, which therefore compares only roughly with the energies here. Any other structure's energy is VASP's, plus the two codes' difference at the nearest of those charges.", "With r²SCAN, VASP also relaxed the states that are stable or nearly so in a larger supercell, of 168 atoms whose images lie 13.9 Å apart, and corrected them likewise. That changed their energies by −0.02 eV at +2, +0.03 eV at +1, −0.02 eV at 0 with the hole trapped and −0.02 eV at −1. The results include those changes, while the structures, the relaxation that follows a capture and any other state's energy are the first cell's. Counting from the valence-band top, the first cell alone gave (+1/0) unsettled at 0.56 eV; (0/−1) at 1.05 eV.", "The level (+1/0) isn't settled, since if the localised hole comes out too deep, it comes out too near the valence band. The crossing (+1/−1) doesn't depend on that, and lies 0.78 eV above the valence-band top. At the level (0/−1) the hole is localised on a pair of O that were 2.84 Å apart. Its energy is taken from the orbital that it empties, in the distorted cell with that orbital filled, since r²SCAN would spread it out, and moves with the valence-band top from r²SCAN to HSE06.", "At a charge of −1, it has 6 O at 2.09 to 2.23 Å, where In had 6 O at 2.15 to 2.25 Å. At a charge of +1, it has 6 O at 1.99 to 2.26 Å, where In had 6 O at 2.15 to 2.25 Å, and 2 O atoms have moved 0.7 to 0.8 Å off their sites, and two O have formed a bond of 1.54 Å. At a charge of 0 the defect has the localised hole. It is shared by two O, which close from 2.84 to 2.46 Å and hold 48% and 39% of its orbital.", "At a charge of 0 the defect can capture an electron from the conduction-band bottom, which frees 2.41 eV. The atoms then move, by 2.6 amu^½ Å in mass-weighted distance, and give 1.21 eV to phonons, so the emission peaks at 1.21 eV. Of that relaxation, 0.30 eV is the correction for the cell's size, mostly for the ions' polarisation beyond it. The motion and its forces are only those within the cell. By the forces that set off that motion, the phonons' mean energy is 52 meV, and so the Huang–Rhys factor is 23. That makes the band 0.59 eV wide at half its height in the cold, and 0.68 eV at 300 K. The two states' parabolas cross 0.30 eV up, which is the classical barrier to capture without light. Any error in HSE06's gap passes into these energies. Stiff modes rule the phonons' mean energy, so the Huang–Rhys factor is a lower bound. In our tests in GaN, this method's emission peaks were 0.15 to 0.9 eV too low.", "The levels on the other site are only for information, and are from r²SCAN's energies in the first supercell, counted from HSE06's valence-band top. On In2 it costs 0.13 eV more in mid-gap, and has (+3/+1) at 0.11 eV; (+1/0) unsettled at 0.43 eV; (0/−1) at 1.07 eV.", "By this method a hole also traps itself in the perfect crystal, by 0.47 eV, so no more than the rest of its depth binds it to the defect.", "These numbers aren't settled, and are only for information. Counted from the valence-band top, the runs put the level (+1/0) at 0.52 eV.", "O₂ is taken as no richer than at 1000 K and 1 bar, and all else is at 0 K. With the Fermi level less than 0.77 eV below the conduction-band bottom its energy is below zero, so it would form until it had pushed the Fermi level back.", "The charge 0 is stable by only 0.26 eV, which is within this method's error, so it may not be stable at all. This Mg has no valence electron left to give once the defect's charge is −1, so at +1 the further holes are on the host's atoms. Only the nearest neighbours are listed, so longer bonds may be left out. An element's sites are numbered in the order in which the structure lists them. HSE06 often makes so wide a gap too narrow, by a few tenths of an eV or, in the widest, by over 2 eV, so levels may lie further from one edge or both than is given, and one just inside the true gap may be missed. The edges' error also passes into the formation energies of charged states, and of those with a shallow or localised carrier."]}, "run_times": {"this_property": ["Our DFT code, r²SCAN single point, 8 runs: from 14 s (28 atoms, 24 k-points) to 72 s (84 atoms, 1 k-point, spin-polarised, charged cell) on 4 vCPUs (Intel Xeon), summing to 5.0 min.", "Our DFT code, HSE06 single point with band energies (28 atoms, 24 k-points, bands at 7 k-points): 2.5 min on 16 vCPUs (AMD EPYC).", "Our DFT code, r²SCAN single point with band energies, 2 runs (28 atoms, 81 k-points): 41 s (bands at 4 k-points) and 66 s (bands at 13 k-points) on 4 vCPUs (Intel Xeon).", "Our DFT code, r²SCAN DFPT Γ-point phonons, permittivity and Born charges with their ground state (28 atoms, 48 k-points, further k-points of its own for the field's response): 22 min on 4 vCPUs (Intel Xeon Platinum 8259CL).", "pydefect, finite-size charge corrections, 108 runs: 2 to 5 s each on 4 vCPUs, summing to 5.4 min.", "Its runs, timed or not, include those on the perfect crystal, and any on an element, but not those behind its hull of competing phases."]}}